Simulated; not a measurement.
{"material": "amorphous Zn₀.₆Y₀.₄O₀.₇₃N₀.₃₁ on InGaSb₂", "family": "amorphous insulators on silicon, germanium and other cubic channels", "design": {"channel": "InGaSb2", "host": "Zn", "guest": "Y", "share": 0.4, "nitrogen": 0.3}, "what": "one periodic stack of amorphous Zn₀.₆Y₀.₄O₀.₇₃N₀.₃₁ and InGaSb₂(001), with two interfaces", "formula": "Ga24In24Y40Zn60N34O81Sb40", "method": "A stack is periodic, with two abrupt interfaces on InGaSb₂(001), and has no native oxide, interlayer, hydrogen or fixed charge. Both of the channel's faces end in Ga and In. The insulator has just enough extra anions to take the electrons of the faces' cut bonds. The channel is an unstrained, ordered cell of eight atoms, and not a random alloy. The insulator was melted and quenched between the faces by the learned potential PET-MAD, with every mass set to 25 u, under restraints that keep the channel whole, its back bonds free of anions, the anions apart and the film unpolarised. Then r²SCAN relaxed it for up to about eight steps at one k-point, with the channel's inner planes held, and lined up the two sides by the potentials at their atoms. The insulator's edges are medians over 6 cells of the glass alone, which PET-MAD quenched and r²SCAN relaxed. They are from PBE0 with 1/ε∞ of exact exchange, in one snapshot of PET-MAD's zero-point and 300 K vibrations. The channel's edges are HSE06's at r²SCAN's lattice, with the valence edge raised as spin–orbit coupling raises r²SCAN's. The code is our DFT code, but for the channel's lattice and spin–orbit shift and the glass's ε∞, which are VASP's.", "check_against_measurements": {"summary": "This method failed its check, against internal photoemission from one group on 12 channels and photoemission from seven groups on silicon. Between channels, a change in the insulator's conduction edge over the channel's valence edge was 0.68 eV off (root mean square), where 0.5 was allowed and predicting no change gives 0.70. A change of insulator was 0.69 eV off for electrons, against 0.64, and 0.87 for holes, against 0.92. Without silica, both were about twice as far off as predicting no change. Against internal photoemission, the conduction edges of insulators other than silica lay 0.5 eV too low on silicon, on average, and 0.5 eV too high on germanium. Barriers for holes were 0.7 eV too high on average, and Al₂O₃'s and HfO₂'s on silicon 0.9 to 2.3 eV too high. Nine of the alloy channels weren't compared, SiGe among them. The channel's gap, which the barrier for electrons subtracts, is unchecked, as are the density, the permittivity and the bonds.", "properties": {}}, "caveats": ["The potential feels no long-range field, and it sets where the ions near the interface end up, and so the interface's dipole. Melting eight pairs again in r²SCAN moved their mean barriers by up to 0.7 eV, and the standard errors leave that out.", "A stack has a gap if r²SCAN gives it over 0.3 eV at its one k-point. The others are averaged in, and the mean is unsound if they are the majority.", "By our own rule, a cell is partly crystallised if its cations' strongest Bragg peak is over half a perfect crystal's. Glassy ones have 0.15 to 0.4 of it, and some lie between.", "The hybrid's gaps of these glasses can miss those of real films by about 2 eV either way. Silica's is 9.9 eV against a measured 8.9 (Afanas'ev and Stesmans, 2000)."], "caution": "Some of these results are doubtful; see the notes after them.", "this_stack": {"electron_barrier_ev": 0.758, "hole_barrier_ev": 2.144, "r2scan_gap_at_one_k_point_ev": 0.693}, "mean_of_all_stacks": {"electron_barrier_ev": 1.271, "hole_barrier_ev": 1.633, "percent_with_a_gap": 90.0}, "partly_crystallised": false, "strongest_bragg_peak_of_the_cations": 0.101, "mean_atom_of_the_channel_faces": {"bonds_to_insulator_anions": 2.0, "bonds_to_insulator_cations": 0.312, "bonds_along_the_face": 0.0, "share_with_under_four_bonds": 0.062}, "largest_force_left_ev_angstrom": 0.276, "quench_ps": 14.7, "structure_from_learned_potential": {"lattice_angstrom": [[12.697, 0.0, 0.0], [0.0, 12.697, 0.0], [0.0, 0.0, 37.639]], "sites_fractional": [["Ga", 0.979, 0.0223, 0.4228], ["In", 0.2963, 0.301, 0.4211], ["Ga", 0.999, 0.5614, 0.4329], ["In", 0.2116, 0.7102, 0.4141], ["Ga", 0.5194, 0.0126, 0.4155], ["In", 0.7137, 0.218, 0.4218], ["Ga", 0.5021, 0.4927, 0.4246], ["In", 0.6774, 0.7057, 0.4267], ["Sb", 0.1095, 0.3877, 0.3882], ["Sb", 0.3822, 0.1331, 0.3778], ["Sb", 0.102, 0.8783, 0.382], ["Sb", 0.384, 0.6199, 0.3792], ["Sb", 0.613, 0.3707, 0.3794], ["Sb", 0.8803, 0.1414, 0.3772], ["Sb", 0.6069, 0.8599, 0.3772], ["Sb", 0.8685, 0.642, 0.3842], ["Ga", 0.0102, 0.2614, 0.3389], ["In", 0.2457, 0.997, 0.3386], ["Ga", 0.9948, 0.7486, 0.3381], ["In", 0.2428, 0.4943, 0.3391], ["Ga", 0.5015, 0.2511, 0.3356], ["In", 0.749, 0.9972, 0.339], ["Ga", 0.4911, 0.7441, 0.3353], ["In", 0.7533, 0.4996, 0.3398], ["Sb", 0.1164, 0.125, 0.2952], ["Sb", 0.3836, 0.375, 0.2952], ["Sb", 0.1164, 0.625, 0.2952], ["Sb", 0.3836, 0.875, 0.2952], ["Sb", 0.6164, 0.125, 0.2952], ["Sb", 0.8836, 0.375, 0.2952], ["Sb", 0.6164, 0.625, 0.2952], ["Sb", 0.8836, 0.875, 0.2952], ["Ga", 0.0, 0.0, 0.253], ["In", 0.25, 0.25, 0.253], ["Ga", 0.0, 0.5, 0.253], ["In", 0.25, 0.75, 0.253], ["Ga", 0.5, 0.0, 0.253], ["In", 0.75, 0.25, 0.253], ["Ga", 0.5, 0.5, 0.253], ["In", 0.75, 0.75, 0.253], ["Sb", 0.1164, 0.375, 0.2108], ["Sb", 0.3836, 0.125, 0.2108], ["Sb", 0.1164, 0.875, 0.2108], ["Sb", 0.3836, 0.625, 0.2108], ["Sb", 0.6164, 0.375, 0.2108], ["Sb", 0.8836, 0.125, 0.2108], ["Sb", 0.6164, 0.875, 0.2108], ["Sb", 0.8836, 0.625, 0.2108], ["Ga", 0.0, 0.25, 0.1687], ["In", 0.25, 0.0, 0.1687], ["Ga", 0.0, 0.75, 0.1687], ["In", 0.25, 0.5, 0.1687], ["Ga", 0.5, 0.25, 0.1687], ["In", 0.75, 0.0, 0.1687], ["Ga", 0.5, 0.75, 0.1687], ["In", 0.75, 0.5, 0.1687], ["Sb", 0.1164, 0.125, 0.1265], ["Sb", 0.3836, 0.375, 0.1265], ["Sb", 0.1164, 0.625, 0.1265], ["Sb", 0.3836, 0.875, 0.1265], ["Sb", 0.6164, 0.125, 0.1265], ["Sb", 0.8836, 0.375, 0.1265], ["Sb", 0.6164, 0.625, 0.1265], ["Sb", 0.8836, 0.875, 0.1265], ["Ga", 0.998, 0.0037, 0.0841], ["In", 0.2428, 0.2541, 0.0838], ["Ga", 0.9922, 0.5031, 0.0863], ["In", 0.255, 0.7528, 0.083], ["Ga", 0.4946, 0.0056, 0.0845], ["In", 0.7487, 0.2504, 0.081], ["Ga", 0.499, 0.504, 0.0844], ["In", 0.7525, 0.7489, 0.0838], ["Sb", 0.094, 0.373, 0.0448], ["Sb", 0.3737, 0.1265, 0.0417], ["Sb", 0.127, 0.8918, 0.0418], ["Sb", 0.4002, 0.6378, 0.0405], ["Sb", 0.6041, 0.3793, 0.0397], ["Sb", 0.8783, 0.1132, 0.037], ["Sb", 0.6195, 0.8827, 0.0438], ["Sb", 0.8781, 0.6149, 0.0418], ["Ga", 0.0038, 0.2315, 0.9974], ["In", 0.2286, 0.0364, 0.9922], ["Ga", 0.0294, 0.7305, 0.0126], ["In", 0.2365, 0.5125, 0.0147], ["Ga", 0.4374, 0.293, 0.0031], ["In", 0.732, 0.9942, 0.9927], ["Ga", 0.5549, 0.7378, 0.999], ["In", 0.7247, 0.5118, 0.9947], ["N", 0.5696, 0.6813, 0.5354], ["O", 0.5145, 0.2755, 0.8033], ["O", 0.6106, 0.8565, 0.589], ["Y", 0.7929, 0.3035, 0.6091], ["N", 0.3257, 0.102, 0.7674], ["Y", 0.0375, 0.9874, 0.5005], ["O", 0.0036, 0.0035, 0.9253], ["Zn", 0.9284, 0.2278, 0.5405], ["N", 0.2952, 0.3515, 0.7497], ["N", 0.663, 0.5245, 0.8298], ["O", 0.1517, 0.5623, 0.6579], ["Y", 0.9489, 0.7706, 0.5696], ["O", 0.4107, 0.9854, 0.6834], ["O", 0.5594, 0.8599, 0.7259], ["O", 0.0574, 0.7836, 0.8755], ["O", 0.0857, 0.196, 0.7918], ["Y", 0.3118, 0.197, 0.7128], ["Y", 0.2136, 0.8108, 0.5383], ["O", 0.5932, 0.3464, 0.8889], ["Zn", 0.0615, 0.9253, 0.888], ["O", 0.5322, 0.2226, 0.5313], ["O", 0.7789, 0.2058, 0.8157], ["Zn", 0.7823, 0.1843, 0.7141], ["Zn", 0.3339, 0.8187, 0.833], ["Y", 0.5269, 0.6288, 0.7283], ["O", 0.6304, 0.2836, 0.5944], ["N", 0.9935, 0.0987, 0.5468], ["O", 0.5863, 0.1089, 0.8836], ["Zn", 0.5759, 0.8032, 0.6363], ["Zn", 0.2356, 0.1803, 0.7963], ["Y", 0.6049, 0.1176, 0.5714], ["Zn", 0.8068, 0.6723, 0.7153], ["O", 0.275, 0.1991, 0.4666], ["O", 0.0563, 0.7575, 0.7032], ["O", 0.6238, 0.0041, 0.5263], ["N", 0.5988, 0.5771, 0.4484], ["Y", 0.409, 0.6342, 0.5607], ["O", 0.1205, 0.7871, 0.5835], ["Zn", 0.3976, 0.3981, 0.9422], ["N", 0.3611, 0.8297, 0.7828], ["O", 0.7373, 0.6304, 0.6165], ["Y", 0.2442, 0.7429, 0.7494], ["O", 0.0975, 0.0514, 0.4497], ["O", 0.8395, 0.0082, 0.8506], ["Zn", 0.425, 0.7569, 0.9254], ["Zn", 0.4675, 0.1268, 0.7836], ["Zn", 0.7676, 0.0914, 0.6512], ["O", 0.7721, 0.211, 0.8984], ["Zn", 0.4608, 0.9087, 0.5767], ["N", 0.474, 0.4563, 0.6725], ["Zn", 0.2979, 0.96, 0.7691], ["Y", 0.9763, 0.8102, 0.7525], ["O", 0.8818, 0.898, 0.6039], ["Zn", 0.199, 0.7444, 0.8921], ["Zn", 0.9277, 0.6854, 0.8804], ["Zn", 0.2248, 0.2418, 0.5096], ["N", 0.3749, 0.9353, 0.8648], ["N", 0.2697, 0.06, 0.9375], ["Zn", 0.9773, 0.4325, 0.5769], ["Y", 0.75, 0.0291, 0.7941], ["O", 0.2835, 0.2002, 0.8454], ["O", 0.9759, 0.6089, 0.8358], ["Zn", 0.5336, 0.5367, 0.8029], ["Zn", 0.3446, 0.1368, 0.5719], ["Y", 0.0346, 0.1322, 0.671], ["Y", 0.736, 0.0385, 0.9053], ["Y", 0.2712, 0.39, 0.5682], ["Y", 0.269, 0.0336, 0.4578], ["Zn", 0.5217, 0.9822, 0.8642], ["N", 0.8665, 0.3549, 0.5513], ["Zn", 0.1659, 0.8862, 0.6923], ["O", 0.008, 0.2064, 0.8638], ["Zn", 0.8627, 0.2558, 0.8582], ["O", 0.57, 0.0303, 0.8069], ["O", 0.6803, 0.4642, 0.5249], ["O", 0.5329, 0.8033, 0.9555], ["Y", 0.6449, 0.2649, 0.9378], ["O", 0.391, 0.4867, 0.8251], ["O", 0.9879, 0.7707, 0.9672], ["N", 0.9687, 0.5736, 0.9129], ["Y", 0.1339, 0.6194, 0.6002], ["N", 0.7579, 0.3156, 0.737], ["O", 0.3126, 0.5759, 0.6087], ["O", 0.4016, 0.4709, 0.5356], ["Zn", 0.4356, 0.8392, 0.6879], ["Zn", 0.8931, 0.0453, 0.5806], ["O", 0.0875, 0.5, 0.7359], ["Zn", 0.0986, 0.1738, 0.5786], ["Zn", 0.9312, 0.8929, 0.9492], ["Y", 0.6725, 0.754, 0.9213], ["Y", 0.5365, 0.2937, 0.6468], ["O", 0.1272, 0.1398, 0.7208], ["Y", 0.0865, 0.311, 0.7374], ["O", 0.6965, 0.5842, 0.913], ["Y", 0.5731, 0.5142, 0.8835], ["Zn", 0.4102, 0.0592, 0.6401], ["Zn", 0.8744, 0.5847, 0.6337], ["O", 0.1352, 0.1759, 0.9828], ["N", 0.119, 0.6445, 0.4538], ["N", 0.8722, 0.0919, 0.6872], ["N", 0.2312, 0.2162, 0.559], ["O", 0.0257, 0.8184, 0.5154], ["O", 0.0388, 0.2252, 0.6218], ["O", 0.6467, 0.1744, 0.67], ["Zn", 0.062, 0.3159, 0.8256], ["Zn", 0.5925, 0.5914, 0.497], ["N", 0.4714, 0.2618, 0.954], ["Y", 0.5649, 0.1122, 0.4868], ["N", 0.1359, 0.6334, 0.9912], ["Zn", 0.2395, 0.5397, 0.8271], ["N", 0.8887, 0.9901, 0.4632], ["Zn", 0.8282, 0.1161, 0.4779], ["O", 0.4141, 0.3427, 0.5984], ["Y", 0.6208, 0.2334, 0.8484], ["Zn", 0.7426, 0.9485, 0.4484], ["N", 0.3249, 0.3914, 0.9881], ["Y", 0.837, 0.5587, 0.5259], ["O", 0.9948, 0.5824, 0.5556], ["O", 0.2098, 0.2912, 0.9183], ["O", 0.6546, 0.9317, 0.6584], ["Zn", 0.2196, 0.7302, 0.968], ["Zn", 0.3151, 0.9383, 0.9129], ["Zn", 0.8554, 0.9854, 0.7236], ["N", 0.4465, 0.0518, 0.5918], ["O", 0.9121, 0.4335, 0.6271], ["O", 0.761, 0.3993, 0.9533], ["Zn", 0.7764, 0.4568, 0.8484], ["O", 0.2061, 0.4015, 0.5104], ["Y", 0.2813, 0.3507, 0.8713], ["O", 0.5135, 0.4696, 0.7557], ["O", 0.7012, 0.8158, 0.4685], ["O", 0.8643, 0.663, 0.7673], ["Y", 0.5636, 0.0573, 0.7015], ["O", 0.1868, 0.3046, 0.6859], ["Zn", 0.6955, 0.8579, 0.7026], ["Zn", 0.7294, 0.936, 0.6104], ["O", 0.9725, 0.3222, 0.6934], ["Y", 0.0921, 0.1587, 0.9171], ["N", 0.1446, 0.4337, 0.844], ["Y", 0.8266, 0.4188, 0.6927], ["O", 0.5753, 0.6842, 0.7823], ["Zn", 0.7544, 0.3369, 0.5116], ["O", 0.6638, 0.6585, 0.9811], ["N", 0.8822, 0.4023, 0.8758], ["O", 0.9649, 0.3758, 0.7863], ["Zn", 0.0644, 0.0383, 0.7498], ["O", 0.7051, 0.395, 0.6521], ["N", 0.9394, 0.5679, 0.4799], ["Y", 0.3204, 0.6365, 0.6684], ["Zn", 0.3932, 0.433, 0.7141], ["Zn", 0.3526, 0.4363, 0.4898], ["O", 0.2261, 0.6335, 0.5401], ["N", 0.4985, 0.7091, 0.6661], ["Zn", 0.6497, 0.6406, 0.576], ["Zn", 0.0198, 0.4864, 0.872], ["Y", 0.5439, 0.3835, 0.5557], ["Y", 0.7383, 0.6805, 0.8089], ["Zn", 0.8282, 0.5162, 0.917], ["O", 0.497, 0.6737, 0.8908], ["O", 0.2822, 0.7911, 0.6924], ["Zn", 0.87, 0.3215, 0.923], ["Zn", 0.2356, 0.4954, 0.7416], ["Zn", 0.7651, 0.8754, 0.8518], ["N", 0.4003, 0.4074, 0.4455], ["N", 0.8412, 0.8267, 0.7074], ["Y", 0.6177, 0.5554, 0.6508], ["O", 0.9756, 0.2542, 0.9496], ["O", 0.3887, 0.4731, 0.8995], ["N", 0.9347, 0.9874, 0.7717], ["Zn", 0.2852, 0.0519, 0.8529], ["O", 0.0945, 0.7015, 0.7799], ["O", 0.4113, 0.1914, 0.6649], ["O", 0.7061, 0.0477, 0.7386], ["Zn", 0.9964, 0.7171, 0.4803], ["O", 0.6833, 0.5837, 0.706], ["O", 0.7797, 0.9001, 0.946], ["Zn", 0.367, 0.6095, 0.8743], ["O", 0.9018, 0.5752, 0.6885], ["Y", 0.5395, 0.8602, 0.7825], ["O", 0.1305, 0.0149, 0.8547], ["Y", 0.9961, 0.0731, 0.8259], ["O", 0.6886, 0.1077, 0.9575], ["Y", 0.0841, 0.3835, 0.6499], ["O", 0.6428, 0.8966, 0.8843], ["O", 0.2108, 0.9571, 0.5049], ["O", 0.9756, 0.6932, 0.6236], ["O", 0.8053, 0.7228, 0.5406], ["O", 0.7115, 0.8558, 0.8024], ["Y", 0.6681, 0.8249, 0.5253], ["O", 0.7916, 0.7343, 0.8653], ["N", 0.2814, 0.795, 0.9305], ["N", 0.256, 0.6837, 0.8479], ["O", 0.1231, 0.4382, 0.5926], ["N", 0.3364, 0.5985, 0.727], ["O", 0.0705, 0.962, 0.6645], ["Zn", 0.1004, 0.705, 0.8312], ["Zn", 0.3797, 0.1561, 0.9401], ["O", 0.5362, 0.5343, 0.5955], ["Y", 0.1137, 0.5452, 0.5074], ["O", 0.3703, 0.8039, 0.5617], ["Zn", 0.836, 0.3039, 0.7792], ["Zn", 0.0532, 0.6052, 0.6942], ["Y", 0.99, 0.5498, 0.7823], ["N", 0.7332, 0.2244, 0.4807], ["N", 0.7652, 0.0998, 0.6002], ["O", 0.4421, 0.0123, 0.4589], ["O", 0.5004, 0.1883, 0.7328], ["N", 0.6481, 0.0648, 0.4345], ["Zn", 0.4142, 0.4726, 0.6253], ["O", 0.1547, 0.9067, 0.7463], ["Zn", 0.0382, 0.6194, 0.9518], ["Y", 0.9546, 0.8352, 0.6581], ["Zn", 0.2188, 0.2995, 0.9695], ["Zn", 0.39, 0.372, 0.7893], ["Y", 0.5902, 0.3178, 0.7514]]}, "structure_after_r2scan": {"lattice_angstrom": [[12.697, 0.0, 0.0], [0.0, 12.697, 0.0], [0.0, 0.0, 37.639]], "sites_fractional": [["Ga", 0.9966, 0.0111, 0.422], ["In", 0.3033, 0.3002, 0.4209], ["Ga", 0.014, 0.5533, 0.4324], ["In", 0.2225, 0.7095, 0.414], ["Ga", 0.5311, 0.0147, 0.4159], ["In", 0.729, 0.2152, 0.4218], ["Ga", 0.5114, 0.4922, 0.4236], ["In", 0.6882, 0.7063, 0.4266], ["Sb", 0.1144, 0.3847, 0.389], ["Sb", 0.3907, 0.1337, 0.378], ["Sb", 0.1078, 0.8716, 0.3801], ["Sb", 0.3924, 0.6212, 0.3787], ["Sb", 0.6211, 0.3659, 0.3799], ["Sb", 0.8924, 0.136, 0.3778], ["Sb", 0.6099, 0.8587, 0.3774], ["Sb", 0.877, 0.6384, 0.3854], ["Ga", 0.011, 0.2615, 0.3384], ["In", 0.2493, 1.0, 0.3392], ["Ga", 0.9941, 0.7462, 0.3373], ["In", 0.2449, 0.497, 0.3398], ["Ga", 0.5053, 0.2535, 0.3353], ["In", 0.7514, 0.9981, 0.3399], ["Ga", 0.4936, 0.7463, 0.3345], ["In", 0.7561, 0.501, 0.3404], ["Sb", 0.1164, 0.125, 0.2952], ["Sb", 0.3836, 0.375, 0.2952], ["Sb", 0.1164, 0.625, 0.2952], ["Sb", 0.3836, 0.875, 0.2952], ["Sb", 0.6164, 0.125, 0.2952], ["Sb", 0.8836, 0.375, 0.2952], ["Sb", 0.6164, 0.625, 0.2952], ["Sb", 0.8836, 0.875, 0.2952], ["Ga", 0.0, 0.0, 0.253], ["In", 0.25, 0.25, 0.253], ["Ga", 0.0, 0.5, 0.253], ["In", 0.25, 0.75, 0.253], ["Ga", 0.5, 0.0, 0.253], ["In", 0.75, 0.25, 0.253], ["Ga", 0.5, 0.5, 0.253], ["In", 0.75, 0.75, 0.253], ["Sb", 0.1164, 0.375, 0.2108], ["Sb", 0.3836, 0.125, 0.2108], ["Sb", 0.1164, 0.875, 0.2108], ["Sb", 0.3836, 0.625, 0.2108], ["Sb", 0.6164, 0.375, 0.2108], ["Sb", 0.8836, 0.125, 0.2108], ["Sb", 0.6164, 0.875, 0.2108], ["Sb", 0.8836, 0.625, 0.2108], ["Ga", 0.0, 0.25, 0.1687], ["In", 0.25, 0.0, 0.1687], ["Ga", 0.0, 0.75, 0.1687], ["In", 0.25, 0.5, 0.1687], ["Ga", 0.5, 0.25, 0.1687], ["In", 0.75, 0.0, 0.1687], ["Ga", 0.5, 0.75, 0.1687], ["In", 0.75, 0.5, 0.1687], ["Sb", 0.1164, 0.125, 0.1265], ["Sb", 0.3836, 0.375, 0.1265], ["Sb", 0.1164, 0.625, 0.1265], ["Sb", 0.3836, 0.875, 0.1265], ["Sb", 0.6164, 0.125, 0.1265], ["Sb", 0.8836, 0.375, 0.1265], ["Sb", 0.6164, 0.625, 0.1265], ["Sb", 0.8836, 0.875, 0.1265], ["Ga", 0.9983, 0.0034, 0.0847], ["In", 0.2448, 0.2506, 0.0844], ["Ga", 0.9904, 0.5024, 0.0845], ["In", 0.2548, 0.7527, 0.0834], ["Ga", 0.4968, 0.0026, 0.0854], ["In", 0.747, 0.2521, 0.0804], ["Ga", 0.505, 0.5002, 0.0837], ["In", 0.7565, 0.7432, 0.083], ["Sb", 0.093, 0.3642, 0.0448], ["Sb", 0.3744, 0.1193, 0.0427], ["Sb", 0.1199, 0.8843, 0.0422], ["Sb", 0.4011, 0.6368, 0.0418], ["Sb", 0.6087, 0.3802, 0.0365], ["Sb", 0.8806, 0.1131, 0.0379], ["Sb", 0.6195, 0.8789, 0.0446], ["Sb", 0.8736, 0.6067, 0.037], ["Ga", 0.0061, 0.2246, 0.9954], ["In", 0.2273, 0.0248, 0.9946], ["Ga", 0.0352, 0.7165, 0.0115], ["In", 0.2454, 0.4994, 0.0183], ["Ga", 0.4439, 0.28, 0.0039], ["In", 0.7444, 0.9824, 0.9954], ["Ga", 0.5488, 0.7385, 0.9994], ["In", 0.7228, 0.5018, 0.9825], ["N", 0.5956, 0.6749, 0.5352], ["O", 0.5452, 0.2636, 0.8012], ["O", 0.6405, 0.8509, 0.5895], ["Y", 0.8143, 0.2961, 0.6112], ["N", 0.3616, 0.0931, 0.7648], ["Y", 0.0565, 0.9777, 0.5001], ["O", 0.9931, 0.9913, 0.9223], ["Zn", 0.9511, 0.2184, 0.5433], ["N", 0.3249, 0.3453, 0.7495], ["N", 0.6861, 0.5169, 0.8362], ["O", 0.1814, 0.553, 0.6582], ["Y", 0.9751, 0.7613, 0.5701], ["O", 0.4561, 0.9722, 0.6833], ["O", 0.5863, 0.8135, 0.7278], ["O", 0.0921, 0.7736, 0.8718], ["O", 0.1218, 0.1749, 0.7933], ["Y", 0.3402, 0.1938, 0.7129], ["Y", 0.2383, 0.8065, 0.5388], ["O", 0.597, 0.3137, 0.882], ["Zn", 0.0734, 0.9086, 0.8901], ["O", 0.5543, 0.2133, 0.5326], ["O", 0.8116, 0.1886, 0.8149], ["Zn", 0.8692, 0.2032, 0.7141], ["Zn", 0.365, 0.8024, 0.8357], ["Y", 0.5615, 0.6276, 0.7307], ["O", 0.6561, 0.2799, 0.5934], ["N", 0.0221, 0.0905, 0.5469], ["O", 0.6091, 0.0851, 0.8883], ["Zn", 0.6078, 0.7941, 0.6372], ["Zn", 0.2729, 0.1576, 0.7985], ["Y", 0.6335, 0.1113, 0.5738], ["Zn", 0.8371, 0.668, 0.7157], ["O", 0.2809, 0.1994, 0.466], ["O", 0.0902, 0.7501, 0.7028], ["O", 0.6521, 0.9992, 0.5273], ["N", 0.6087, 0.5762, 0.4471], ["Y", 0.4337, 0.6284, 0.56], ["O", 0.1465, 0.7788, 0.5838], ["Zn", 0.4051, 0.3921, 0.9459], ["N", 0.3922, 0.822, 0.7857], ["O", 0.7633, 0.6161, 0.6157], ["Y", 0.2785, 0.735, 0.7503], ["O", 0.117, 0.0375, 0.4484], ["O", 0.8665, 0.99, 0.8502], ["Zn", 0.4463, 0.7315, 0.9243], ["Zn", 0.5023, 0.1195, 0.7803], ["Zn", 0.801, 0.0887, 0.6523], ["O", 0.7869, 0.1906, 0.8949], ["Zn", 0.4888, 0.9005, 0.5778], ["N", 0.496, 0.4476, 0.6715], ["Zn", 0.3308, 0.9516, 0.7702], ["Y", 0.009, 0.8018, 0.7525], ["O", 0.9116, 0.8896, 0.6047], ["Zn", 0.2236, 0.7161, 0.8933], ["Zn", 0.9705, 0.671, 0.8765], ["Zn", 0.2442, 0.2393, 0.5106], ["N", 0.3979, 0.9107, 0.8718], ["N", 0.265, 0.0355, 0.9392], ["Zn", 0.9996, 0.4255, 0.5778], ["Y", 0.7838, 0.0107, 0.7933], ["O", 0.3252, 0.1739, 0.8469], ["O", 0.0271, 0.5841, 0.8349], ["Zn", 0.5609, 0.5241, 0.8066], ["Zn", 0.3735, 0.1324, 0.5728], ["Y", 0.0768, 0.1211, 0.6708], ["Y", 0.777, 0.0195, 0.9074], ["Y", 0.2952, 0.3844, 0.5692], ["Y", 0.2866, 0.0335, 0.4597], ["Zn", 0.5416, 0.9531, 0.8786], ["N", 0.8882, 0.3467, 0.5528], ["Zn", 0.1979, 0.8754, 0.6933], ["O", 0.0293, 0.1954, 0.8636], ["Zn", 0.8858, 0.2444, 0.8598], ["O", 0.6101, 0.0364, 0.8049], ["O", 0.704, 0.4578, 0.5238], ["O", 0.5407, 0.8054, 0.955], ["Y", 0.6317, 0.2211, 0.9315], ["O", 0.4203, 0.4695, 0.8269], ["O", 0.0141, 0.7562, 0.9641], ["N", 0.0168, 0.5607, 0.9098], ["Y", 0.1604, 0.6118, 0.6012], ["N", 0.7967, 0.3102, 0.7384], ["O", 0.3371, 0.5694, 0.6073], ["O", 0.425, 0.4641, 0.5353], ["Zn", 0.4686, 0.8246, 0.6877], ["Zn", 0.9258, 0.0347, 0.5819], ["O", 0.1173, 0.4883, 0.7349], ["Zn", 0.1269, 0.1664, 0.5787], ["Zn", 0.944, 0.8752, 0.9509], ["Y", 0.6863, 0.7418, 0.9278], ["Y", 0.5531, 0.2834, 0.6459], ["O", 0.1592, 0.1312, 0.7218], ["Y", 0.1182, 0.3019, 0.7384], ["O", 0.7408, 0.5692, 0.9249], ["Y", 0.6137, 0.4806, 0.8924], ["Zn", 0.4372, 0.0471, 0.6406], ["Zn", 0.9007, 0.5783, 0.634], ["O", 0.1369, 0.1659, 0.982], ["N", 0.1313, 0.6394, 0.4526], ["N", 0.9091, 0.0863, 0.6873], ["N", 0.259, 0.211, 0.5594], ["O", 0.0493, 0.8092, 0.5158], ["O", 0.0682, 0.2176, 0.6224], ["O", 0.6619, 0.1531, 0.6587], ["Zn", 0.0977, 0.2965, 0.8264], ["Zn", 0.6139, 0.5849, 0.4962], ["N", 0.4675, 0.2427, 0.9541], ["Y", 0.5879, 0.1055, 0.4887], ["N", 0.147, 0.6208, 0.9949], ["Zn", 0.2665, 0.5168, 0.8309], ["N", 0.906, 0.9839, 0.4628], ["Zn", 0.8498, 0.1122, 0.4776], ["O", 0.4396, 0.3344, 0.5978], ["Y", 0.6436, 0.1928, 0.845], ["Zn", 0.758, 0.9475, 0.4486], ["N", 0.3299, 0.3803, 0.9899], ["Y", 0.8585, 0.5528, 0.5266], ["O", 0.0188, 0.5748, 0.5557], ["O", 0.2358, 0.2634, 0.9187], ["O", 0.6883, 0.9135, 0.6599], ["Zn", 0.2387, 0.7113, 0.9717], ["Zn", 0.3259, 0.9124, 0.9193], ["Zn", 0.8861, 0.9776, 0.723], ["N", 0.4741, 0.0441, 0.5921], ["O", 0.9356, 0.4258, 0.6284], ["O", 0.7273, 0.3664, 0.9472], ["Zn", 0.8012, 0.4404, 0.8475], ["O", 0.2259, 0.3974, 0.5117], ["Y", 0.3257, 0.324, 0.8735], ["O", 0.5477, 0.4622, 0.757], ["O", 0.7156, 0.8144, 0.4685], ["O", 0.8914, 0.6516, 0.7684], ["Y", 0.6028, 0.0512, 0.699], ["O", 0.206, 0.2904, 0.6853], ["Zn", 0.7257, 0.8512, 0.7071], ["Zn", 0.7596, 0.9303, 0.6123], ["O", 0.9923, 0.3142, 0.6959], ["Y", 0.101, 0.144, 0.9171], ["N", 0.1856, 0.4025, 0.8482], ["Y", 0.8462, 0.4248, 0.6936], ["O", 0.6002, 0.6731, 0.7863], ["Zn", 0.7823, 0.3298, 0.5121], ["O", 0.6497, 0.6503, 0.9812], ["N", 0.9039, 0.3921, 0.8775], ["O", 0.0032, 0.3617, 0.7869], ["Zn", 0.0988, 0.0304, 0.7521], ["O", 0.7274, 0.3843, 0.6543], ["N", 0.9564, 0.5583, 0.4798], ["Y", 0.3519, 0.6242, 0.6695], ["Zn", 0.4276, 0.4321, 0.7163], ["Zn", 0.3713, 0.4334, 0.4899], ["O", 0.2518, 0.6304, 0.5379], ["N", 0.5265, 0.6945, 0.6638], ["Zn", 0.6727, 0.6329, 0.5764], ["Zn", 0.0572, 0.4609, 0.8719], ["Y", 0.5685, 0.3767, 0.5552], ["Y", 0.7633, 0.6675, 0.8101], ["Zn", 0.8736, 0.5161, 0.912], ["O", 0.5373, 0.6465, 0.8953], ["O", 0.3159, 0.7814, 0.6929], ["Zn", 0.8564, 0.3076, 0.925], ["Zn", 0.2655, 0.4893, 0.7437], ["Zn", 0.792, 0.8564, 0.8536], ["N", 0.4063, 0.4093, 0.4439], ["N", 0.8759, 0.8186, 0.7079], ["Y", 0.6395, 0.547, 0.6511], ["O", 0.9771, 0.246, 0.9479], ["O", 0.425, 0.4554, 0.9019], ["N", 0.9656, 0.9776, 0.7717], ["Zn", 0.3081, 0.0299, 0.8602], ["O", 0.127, 0.6891, 0.7782], ["O", 0.4252, 0.1823, 0.6628], ["O", 0.7271, 0.9953, 0.7375], ["Zn", 0.0108, 0.7092, 0.4804], ["O", 0.7161, 0.5728, 0.706], ["O", 0.7934, 0.8794, 0.9517], ["Zn", 0.4111, 0.5853, 0.8722], ["O", 0.9335, 0.5719, 0.6885], ["Y", 0.5709, 0.8524, 0.7832], ["O", 0.1507, 0.0102, 0.8623], ["Y", 0.0222, 0.0596, 0.8277], ["O", 0.7135, 0.0892, 0.9568], ["Y", 0.1052, 0.376, 0.6507], ["O", 0.6759, 0.8773, 0.888], ["O", 0.2295, 0.9515, 0.5054], ["O", 0.003, 0.6843, 0.6238], ["O", 0.8327, 0.7191, 0.5396], ["O", 0.7371, 0.8421, 0.8045], ["Y", 0.6938, 0.8193, 0.5263], ["O", 0.8322, 0.7143, 0.8628], ["N", 0.303, 0.7649, 0.9327], ["N", 0.292, 0.6621, 0.8496], ["O", 0.1462, 0.4318, 0.5933], ["N", 0.3694, 0.5907, 0.7286], ["O", 0.1057, 0.952, 0.6638], ["Zn", 0.1431, 0.6887, 0.8292], ["Zn", 0.3667, 0.143, 0.9411], ["O", 0.5613, 0.5262, 0.5948], ["Y", 0.135, 0.5413, 0.5076], ["O", 0.3963, 0.7987, 0.5613], ["Zn", 0.8701, 0.2926, 0.7822], ["Zn", 0.0855, 0.5977, 0.6949], ["Y", 0.0182, 0.5388, 0.7807], ["N", 0.7539, 0.2201, 0.4803], ["N", 0.7982, 0.0927, 0.6005], ["O", 0.4585, 0.0157, 0.4601], ["O", 0.5403, 0.1877, 0.7283], ["N", 0.6629, 0.0621, 0.4334], ["Zn", 0.4389, 0.4663, 0.6242], ["O", 0.1879, 0.8981, 0.7471], ["Zn", 0.068, 0.6025, 0.952], ["Y", 0.9863, 0.826, 0.6587], ["Zn", 0.2252, 0.2878, 0.9706], ["Zn", 0.4225, 0.3603, 0.7888], ["Y", 0.6264, 0.3121, 0.7518]]}, "definitions": "The barrier for holes is the channel's valence edge less the insulator's, and that for electrons is the insulator's conduction edge less the channel's. By our own rule, the glass's valence edge passes over one filled level for every 20 anions, which in oxides usually puts it 0.2 to 0.7 eV under the highest, and with nitrogen can put it further. Its conduction edge passes over up to as many empty levels that are spread over fewer than ten atoms.", "notes_on_the_results": {"caveats": ["The channel has next to no gap in this calculation, and any that the real one has would lower the barrier for electrons."]}, "run_times": ["r²SCAN and HSE06 on the channel's crystal in our DFT code (8 atoms): 296 s on 16 vCPUs (Intel Xeon).", "melt, quench and vibrations of the glass with PET-MAD, 6 runs (123 atoms): 1,977 to 2,168 s each on 4 vCPUs (AMD EPYC).", "r²SCAN relaxation of the glass in our DFT code, 6 runs (123 atoms): 264 to 747 s each on 16 vCPUs (AMD EPYC, Intel Xeon).", "levels of the glass in our DFT code, once with HSE06 and twice with dielectric-dependent PBE0, 6 runs (123 atoms): 520 to 1,004 s each on 16 vCPUs (AMD EPYC, Intel Xeon).", "melt and quench of the insulator on the channel with PET-MAD, 10 runs (303 atoms): 586 to 1,377 s each on 16 vCPUs (AMD EPYC, Intel Xeon).", "r²SCAN relaxation of the stack in our DFT code, 10 runs (303 atoms): 472 to 1,339 s each on 16 vCPUs (AMD EPYC, Intel Xeon)."]}